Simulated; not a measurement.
{"formula": "Ge(SeO3)2", "space_group": "P2_1/c", "property": "phonon spectrum", "method": {"name": "harmonic phonons by finite displacements in r²SCAN", "program": "The DFT code for the forces and phonopy 4.13 for the interpolation, with our own scripts for the force constants and sums", "known_error": "In our tests of r²SCAN on insulators without moments, the highest optical frequency at Γ, without any longitudinal shift, was typically 1.3% from the measured one (91 crystals) and the entropy at 298 K 1.2% (62), with nine in ten within about 6 and 4%, but one soft polar mode was 30% too low."}, "notes": ["The force constants are from frozen waves at 10 distinct wavevectors, on a superlattice that is at least 14 Å across.", "The LO–TO splitting is from Born charges and ε∞ found by perturbation theory with r²SCAN.", "The sums over the modes are given whether or not the crystal survives to each temperature, and leave out anharmonicity and thermal expansion.", "An instability between the calculated wavevectors could be missed, as could a weak one to a uniform strain.", "The Debye temperature is that of a Debye spectrum with the same mean frequency, and can lie far from the usual one, which rests on the sound waves.", "The dispersion's lines are in the reciprocal axes of the conventional cell, and run from Γ up to the wave that doubles the primitive cell. A point with * is interpolated, which is least sure for the lowest branches, and can make a real mode imaginary. At ζ = 0 the longitudinal modes have their shift for that direction.", "Wavevectors q are in the reciprocal axes of the conventional cell.", "The remaining notes are on the crystal's structure and ground state.", "The gap in r²SCAN is typically 20 to 30% too narrow, by our tests."], "structure": {"cell": {"a": 5.067, "b": 6.879, "c": 8.83, "beta": 124.1}, "sites": [["Ge", "2a", 0, 0, 0], ["Se", "4e", 0.3106, 0.1727, 0.7964], ["O", "4e", 0.1951, 0.0891, 0.242], ["O", "4e", 0.2882, 0.7128, 0.5872], ["O", "4e", 0.2839, 0.1604, 0.9828]], "relaxed_in": "r²SCAN", "starting_structure": "a calculated one from the Materials Project"}, "values": {"has_imaginary_modes": false, "highest_frequency_cm-1": 856, "optical_frequencies_at_gamma_cm-1": [79, 92, 130, 132, 145, 151, 159, 163, 173, 177, 208, 216, 217, 228, 237, 241, 252, 261, 276, 286, 297, 298, 306, 327, 344, 352, 382, 462, 469, 475, 486, 507, 512, 517, 534, 552, 583, 589, 594, 655, 661, 677, 685, 694, 729, 729, 811, 842, 844, 850, 856], "frequencies_at_zone_boundary_cm-1": {"q = (0, 1/2, 1/2)": [42, 42, 68, 68, 102, 102, 119, 119, 144, 144, 175, 175, 212, 212, 214, 214, 232, 232, 252, 252, 268, 268, 289, 289, 292, 292, 341, 341, 367, 367, 471, 471, 488, 488, 496, 496, 526, 526, 560, 560, 623, 623, 658, 658, 690, 690, 723, 723, 789, 789, 851, 851, 852, 852], "q = (0, 1/2, 0)": [54, 54, 65, 65, 106, 106, 118, 118, 145, 145, 175, 175, 205, 205, 220, 220, 231, 231, 249, 249, 271, 271, 285, 285, 305, 305, 337, 337, 372, 372, 477, 477, 486, 486, 493, 493, 524, 524, 576, 576, 610, 610, 658, 658, 688, 688, 706, 706, 810, 810, 842, 842, 854, 854], "q = (1/2, 1/2, 0)": [55, 55, 104, 104, 122, 122, 144, 144, 150, 150, 176, 176, 205, 205, 231, 231, 246, 246, 254, 254, 279, 279, 289, 289, 309, 309, 315, 315, 364, 364, 473, 473, 484, 484, 501, 501, 526, 526, 570, 570, 586, 586, 679, 679, 700, 700, 741, 741, 815, 815, 832, 832, 846, 846], "q = (1/2, 0, 0)": [64, 78, 87, 109, 111, 112, 136, 139, 148, 161, 182, 182, 195, 212, 223, 242, 244, 244, 253, 264, 269, 274, 275, 282, 310, 312, 314, 337, 378, 378, 451, 467, 500, 500, 504, 508, 512, 524, 563, 570, 581, 591, 665, 671, 704, 713, 740, 741, 818, 819, 830, 841, 842, 843], "q = (0, 0, 1/2)": [65, 65, 74, 74, 91, 91, 123, 123, 152, 152, 175, 175, 188, 188, 228, 228, 236, 236, 240, 240, 267, 267, 287, 287, 304, 304, 347, 347, 378, 378, 471, 471, 485, 485, 494, 494, 532, 532, 575, 575, 608, 608, 658, 658, 691, 691, 706, 706, 809, 809, 846, 846, 854, 854], "q = (1/2, 0, 1/2)": [80, 80, 99, 99, 111, 111, 130, 130, 144, 144, 191, 191, 208, 208, 232, 232, 239, 239, 265, 265, 276, 276, 287, 287, 312, 312, 316, 316, 368, 368, 475, 475, 484, 484, 501, 501, 520, 520, 577, 577, 581, 581, 684, 684, 698, 698, 739, 739, 823, 823, 836, 836, 842, 842], "q = (1/2, 1/2, 1/2)": [85, 85, 98, 98, 99, 99, 143, 143, 144, 144, 192, 192, 210, 210, 233, 233, 245, 245, 249, 249, 263, 263, 299, 299, 309, 309, 310, 310, 372, 372, 459, 459, 499, 499, 504, 504, 527, 527, 575, 575, 579, 579, 669, 669, 708, 708, 743, 743, 814, 814, 839, 839, 843, 843]}, "dispersion_cm-1": {"(ζ, 0, 0)": {"ζ = 0": [0, 0, 0, 79, 92, 130, 132, 145, 153, 159, 163, 173, 177, 208, 216, 217, 228, 237, 241, 252, 261, 276, 286, 297, 306, 323, 344, 352, 382, 384, 462, 469, 475, 485, 507, 513, 522, 534, 552, 583, 589, 599, 655, 661, 677, 694, 706, 729, 811, 828, 844, 846, 850, 856], "ζ = 1/4*": [55, 65, 94, 100, 103, 109, 125, 139, 142, 165, 167, 174, 189, 212, 223, 229, 232, 244, 250, 252, 267, 279, 287, 297, 301, 311, 334, 344, 373, 378, 463, 467, 486, 490, 504, 509, 515, 523, 565, 575, 588, 592, 665, 679, 696, 703, 714, 724, 816, 831, 835, 837, 847, 852], "ζ = 1/2": [64, 78, 87, 109, 111, 112, 136, 139, 148, 161, 182, 182, 195, 212, 223, 242, 244, 244, 253, 264, 269, 274, 275, 282, 310, 312, 314, 337, 378, 378, 451, 467, 500, 500, 504, 508, 512, 524, 563, 570, 581, 591, 665, 671, 704, 713, 740, 741, 818, 819, 830, 841, 842, 843]}, "(0, ζ, 0)": {"ζ = 0": [0, 0, 0, 79, 93, 130, 132, 149, 151, 159, 163, 173, 177, 210, 216, 217, 231, 237, 241, 261, 262, 280, 289, 297, 298, 306, 327, 344, 358, 382, 462, 469, 475, 485, 512, 517, 529, 535, 552, 589, 594, 619, 655, 661, 677, 685, 696, 729, 807, 811, 842, 844, 850, 856], "ζ = 1/4*": [27, 38, 44, 80, 90, 116, 133, 139, 140, 151, 175, 175, 184, 212, 214, 222, 232, 235, 240, 259, 268, 274, 286, 292, 300, 308, 329, 344, 362, 380, 469, 473, 477, 485, 504, 514, 518, 531, 563, 585, 600, 617, 656, 660, 683, 686, 696, 721, 808, 813, 838, 848, 850, 855], "ζ = 1/2": [54, 54, 65, 65, 106, 106, 118, 118, 145, 145, 175, 175, 205, 205, 220, 220, 231, 231, 249, 249, 271, 271, 285, 285, 305, 305, 337, 337, 372, 372, 477, 477, 486, 486, 493, 493, 524, 524, 576, 576, 610, 610, 658, 658, 688, 688, 706, 706, 810, 810, 842, 842, 854, 854]}, "(0, 0, ζ)": {"ζ = 0": [0, 0, 0, 79, 92, 130, 132, 145, 155, 159, 163, 173, 177, 208, 216, 217, 228, 237, 242, 252, 261, 276, 286, 298, 305, 306, 344, 352, 367, 382, 462, 469, 475, 485, 507, 512, 534, 539, 552, 583, 589, 620, 655, 661, 677, 688, 694, 729, 807, 811, 844, 850, 850, 856], "ζ = 1/4*": [35, 41, 44, 85, 85, 121, 128, 134, 150, 158, 164, 175, 181, 201, 223, 224, 236, 236, 241, 245, 252, 283, 292, 292, 294, 308, 345, 350, 371, 381, 466, 470, 477, 487, 500, 505, 533, 533, 564, 580, 597, 617, 656, 660, 685, 690, 693, 723, 807, 810, 844, 848, 852, 855], "ζ = 1/2": [65, 65, 74, 74, 91, 91, 123, 123, 152, 152, 175, 175, 188, 188, 228, 228, 236, 236, 240, 240, 267, 267, 287, 287, 304, 304, 347, 347, 378, 378, 471, 471, 485, 485, 494, 494, 532, 532, 575, 575, 608, 608, 658, 658, 691, 691, 706, 706, 809, 809, 846, 846, 854, 854]}}, "density_of_states": {"bin_width_cm-1": 50, "percent_of_modes": [1, 7, 9, 6, 11, 10, 7, 4, 0, 8, 7, 6, 1, 6, 5, 0, 9, 2]}, "mean_frequency_cm-1": 405, "mean_frequency_by_element_cm-1": {"Ge": 277, "Se": 257, "O": 476}, "debye_temperature_of_the_mean_frequency_K": 777, "widest_gap_cm-1": 65, "branch_groups": [{"branches": 30, "range_cm-1": [0, 386], "kinetic_energy_percent": {"O": 51, "Se": 32, "Ge": 17}}, {"branches": 8, "range_cm-1": [451, 539], "kinetic_energy_percent": {"O": 86}}, {"branches": 4, "range_cm-1": [552, 623], "kinetic_energy_percent": {"O": 78, "Se": 15}}, {"branches": 6, "range_cm-1": [655, 743], "kinetic_energy_percent": {"O": 87, "Se": 13}}, {"branches": 6, "range_cm-1": [789, 856], "kinetic_energy_percent": {"O": 91}}], "zero_point_energy_meV_per_atom": 75.4, "vibrational_free_energy_meV_per_atom": {"50 K": 75, "100 K": 74, "200 K": 65, "298 K": 50, "600 K": -31, "1000 K": -193}, "vibrational_entropy_J_per_K_mol_atoms": {"50 K": 1.3, "100 K": 4.6, "200 K": 11.8, "298 K": 18.2, "600 K": 32.5, "1000 K": 44.5}, "isochoric_heat_capacity_J_per_K_mol_atoms": {"50 K": 2.7, "100 K": 7.2, "200 K": 13.9, "298 K": 17.9, "600 K": 22.6, "1000 K": 24.0}, "isochoric_specific_heat_at_298_K_J_per_g_K": 0.493, "mean_on_site_force_constant_N_per_m": {"Ge": 422, "Se": 520, "O": 264}, "rms_displacement_along_one_axis_at_298_K_Å": {"Ge": 0.076, "Se": 0.083, "O": 0.098}, "rms_displacement_along_one_axis_at_0_K_Å": {"Ge": 0.036, "Se": 0.038, "O": 0.058}, "rms_displacement_by_axis_at_298_K_Å": {"Ge": {"a": 0.066, "b": 0.083, "c": 0.075}, "Se": {"a": 0.076, "b": 0.088, "c": 0.081}, "O": {"a": 0.092, "b": 0.1, "c": 0.099}}}, "ground_state": {"method": "r²SCAN", "program": "dft", "energy_above_hull_meV_per_atom": 0, "magnetic_order": "none"}, "notes_on_the_results": {"notes": ["The optical frequencies at Γ are without the shift of the longitudinal modes, which takes none above the highest.", "The zone's boundary is listed only where a wave doubles the cell. The softest mode there has 40% of its kinetic energy on Se, 30% on Ge and 30% on O."]}, "run_times": {"this_property": ["r²SCAN single point, 31 runs (18 atoms, 48 k-points): 12 to 21 s each on 4 vCPUs (AMD EPYC), summing to 9.6 min.", "r²SCAN single point, 155 runs: from 12 s (36 atoms, 24 k-points) to 47 s (72 atoms, 12 k-points) on 16 vCPUs (AMD EPYC), summing to 50 min.", "r²SCAN DFPT permittivity and Born charges with their ground state (18 atoms, 40 k-points, further k-points of its own for the field's response): 12 s on 16 vCPUs (AMD EPYC).", "phonopy, phonon spectrum and thermal properties from given force constants (18 atoms): 11 s on 4 vCPUs (Intel Xeon).", "phonopy, phonon density of states from given force constants (18 atoms): 5 s on 4 vCPUs (Intel Xeon).", "phonopy, phonon dispersion from given force constants (18 atoms): 3 s on 4 vCPUs (Intel Xeon).", "Together these used 14 vCPU-hours."]}}